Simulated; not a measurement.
{"series": "O K edges: added H atoms in amorphous In–Ga–Zn oxides with In:Ga = 5:1", "what_changes": "Zn's share of the cations, and the rate of cooling where the members' names differ in it", "about": "These values are gathered from the members' own records, and the series may have further members that aren't given here. A pair of members is compared in the methods that have both. The methods disagree on it if two put it in opposite orders, each by more than any stated margin, and it's otherwise too close to tell if one is within that margin. Signs are counted likewise. A percentage is null where the mean size is within the margin. Agreement between methods doesn't show that they're right.", "quantities": [{"quantity": "the mean over a film of the change from the perfect film in the edge of a hydroxyl's O at charge +1, in eV", "methods_and_checks": ["Plane-wave PAW DFT in VASP 6.6.1, with the potentials In_d, Ga_d_GW, Zn, O and H, at 450 eV, in a periodic amorphous cell of about 72 metal atoms, made self-consistent at the one k-point (¼, ¼, ¼). Each run begins with a rough one in PBEsol, which in a charged cell gives a BRMIX warning, as it starts from neutral atoms. Every run is a single point at a structure that r²SCAN relaxed in our DFT code, in a cell that a learned potential had quenched. A defect's structure is a minimum from a search about one site. It needn't be the lowest there, nor its charge the stable one. The cell has one defect for about 100 O, and a uniform background cancels any charge. Its O are matched to the perfect film's by the least movement, which also names any vacant site, and a distance from the defect is from the nearest of that site and its H. The O K edge is the absorption of X-rays by one O's 1s electron, in the dipole approximation, as the mean of three polarisations. The cell is made self-consistent, without spin, with a whole 1s electron or half of one taken from that O and from the cell, in the meta-GGA r²SCAN or LAK. With that density held, the empty levels are found at four special k-points. A line's energy is its level, plus the cost in total energy of the whole hole in the same functional, plus one constant for each method, which puts crystalline ZnO's highest peak at 537.6 eV, the median of seven published spectra, which span 1.1 eV. Lines are Gaussians, 1 eV wide at half height, and there are no vibrations or excitations of a second electron. Everything is for 528 to 548 eV. The edge is where the cross-section first reaches 0.25 Mb, the mean energy is weighted by it, and a peak is a maximum that stands out by 3% of the highest. An initial-state shift is the depth of r²SCAN's 1s level with no hole, less the mean in the perfect cell. For that, the levels of the half of the atoms that lie furthest from the defect are aligned with the perfect cell's. The O is the hydroxyl's, or at a vacancy the one within 4 Å whose level the vacancy changes most, up or down. It's compared with the O at the same site of the perfect film. A film's spectrum would be the mean over all its O. The initial-state shifts aren't corrected for the charged defect's periodic images or background. In, Ga and Zn count as bonded to O within 2.65, 2.35 and 2.5 Å, and to H within 2.45, 2.2 and 2.25, and H to O within 1.3. At three sites in r²SCAN with a whole hole, a 3×3×3 mesh in place of the four k-points changed the cross-section by 1% on average, and moved the edge and peaks by at most 0.1 eV, though a faint peak can come or go. No larger cell was tried, and no second code has repeated a spectrum. Six measured peaks of crystalline β-Ga₂O₃, In₂O₃ and Mg(OH)₂ were compared with our nearest ones. On the scale that we had fixed beforehand, from the highest peaks of ZnO and MgO, r²SCAN's with a whole hole were 1.0 eV off on average, or 30% of the peaks' spacing, which misses our bar of 15%. That matched different peaks of MgO, so after seeing the spectra we set the scale here on ZnO alone. On it the miss is 0.5 eV (15%) with a whole hole in either functional, which is no fresh test. Half a hole does as well on the oxides, but gives no separate first peak in the hydroxide. The heights weren't checked, and we found no measured spectrum of a film like these or of a defect. Sites with no such form, which can be most of them, give no value. Two sites that lead to one form count once, and a quantity is over those that have it in all its methods. The methods share their atoms, so they can agree on a difference that is only the sample's scatter."], "members": [{"member": "In:Ga:Zn = 5:1:3, cooled at 10 K/ps", "note": "Over 25 values, with a standard error of about 0.06. In 2, the form lies over another that a wider search found at its site. In 6, the form leaves a lasting rearrangement of the film. In 2, the form relaxes to another structure in HSE06.", "r²SCAN, whole hole": 1.83, "r²SCAN, half a hole": 2.01, "LAK, whole hole": 1.94}, {"member": "In:Ga:Zn = 5:1:6, cooled at 10 K/ps", "note": "Over 30 values, with a standard error of about 0.06. In 6, the form leaves a lasting rearrangement of the film. In 3, the form lies over another that a wider search found at its site. In 1, the form relaxes to another structure in HSE06.", "r²SCAN, whole hole": 1.87, "r²SCAN, half a hole": 2.1, "LAK, whole hole": 1.95}], "agreement": {"margin": 0.09, "all methods": {"on_each_member's_sign": {"agree": 2, "disagree": 0}, "on_each_pair's_order": {"agree": 0, "disagree": 0, "too_close_to_tell": 1}}, "r²SCAN, half a hole against r²SCAN, whole hole": {"on_each_member's_sign": {"agree": 2, "disagree": 0}, "on_each_pair's_order": {"agree": 0, "disagree": 0, "too_close_to_tell": 1}, "mean_difference": 0.205, "mean_absolute_difference_as_percent_of_the_mean_size": 11.1, "mean_absolute_difference_in_changes_between_members_as_percent_of_their_mean_size": null}, "LAK, whole hole against r²SCAN, whole hole": {"on_each_member's_sign": {"agree": 2, "disagree": 0}, "on_each_pair's_order": {"agree": 0, "disagree": 0, "too_close_to_tell": 1}, "mean_difference": 0.095, "mean_absolute_difference_as_percent_of_the_mean_size": 5.1, "mean_absolute_difference_in_changes_between_members_as_percent_of_their_mean_size": null}}}, {"quantity": "the mean over a film of the change from the perfect film in the mean energy of a hydroxyl's O at charge +1, in eV", "methods_and_checks": ["Plane-wave PAW DFT in VASP 6.6.1, with the potentials In_d, Ga_d_GW, Zn, O and H, at 450 eV, in a periodic amorphous cell of about 72 metal atoms, made self-consistent at the one k-point (¼, ¼, ¼). Each run begins with a rough one in PBEsol, which in a charged cell gives a BRMIX warning, as it starts from neutral atoms. Every run is a single point at a structure that r²SCAN relaxed in our DFT code, in a cell that a learned potential had quenched. A defect's structure is a minimum from a search about one site. It needn't be the lowest there, nor its charge the stable one. The cell has one defect for about 100 O, and a uniform background cancels any charge. Its O are matched to the perfect film's by the least movement, which also names any vacant site, and a distance from the defect is from the nearest of that site and its H. The O K edge is the absorption of X-rays by one O's 1s electron, in the dipole approximation, as the mean of three polarisations. The cell is made self-consistent, without spin, with a whole 1s electron or half of one taken from that O and from the cell, in the meta-GGA r²SCAN or LAK. With that density held, the empty levels are found at four special k-points. A line's energy is its level, plus the cost in total energy of the whole hole in the same functional, plus one constant for each method, which puts crystalline ZnO's highest peak at 537.6 eV, the median of seven published spectra, which span 1.1 eV. Lines are Gaussians, 1 eV wide at half height, and there are no vibrations or excitations of a second electron. Everything is for 528 to 548 eV. The edge is where the cross-section first reaches 0.25 Mb, the mean energy is weighted by it, and a peak is a maximum that stands out by 3% of the highest. An initial-state shift is the depth of r²SCAN's 1s level with no hole, less the mean in the perfect cell. For that, the levels of the half of the atoms that lie furthest from the defect are aligned with the perfect cell's. The O is the hydroxyl's, or at a vacancy the one within 4 Å whose level the vacancy changes most, up or down. It's compared with the O at the same site of the perfect film. A film's spectrum would be the mean over all its O. The initial-state shifts aren't corrected for the charged defect's periodic images or background. In, Ga and Zn count as bonded to O within 2.65, 2.35 and 2.5 Å, and to H within 2.45, 2.2 and 2.25, and H to O within 1.3. At three sites in r²SCAN with a whole hole, a 3×3×3 mesh in place of the four k-points changed the cross-section by 1% on average, and moved the edge and peaks by at most 0.1 eV, though a faint peak can come or go. No larger cell was tried, and no second code has repeated a spectrum. Six measured peaks of crystalline β-Ga₂O₃, In₂O₃ and Mg(OH)₂ were compared with our nearest ones. On the scale that we had fixed beforehand, from the highest peaks of ZnO and MgO, r²SCAN's with a whole hole were 1.0 eV off on average, or 30% of the peaks' spacing, which misses our bar of 15%. That matched different peaks of MgO, so after seeing the spectra we set the scale here on ZnO alone. On it the miss is 0.5 eV (15%) with a whole hole in either functional, which is no fresh test. Half a hole does as well on the oxides, but gives no separate first peak in the hydroxide. The heights weren't checked, and we found no measured spectrum of a film like these or of a defect. Sites with no such form, which can be most of them, give no value. Two sites that lead to one form count once, and a quantity is over those that have it in all its methods. The methods share their atoms, so they can agree on a difference that is only the sample's scatter."], "members": [{"member": "In:Ga:Zn = 5:1:3, cooled at 10 K/ps", "note": "Over 25 values, with a standard error of about 0.05. In 2, the form lies over another that a wider search found at its site. In 6, the form leaves a lasting rearrangement of the film. In 2, the form relaxes to another structure in HSE06.", "r²SCAN, whole hole": 1.03, "r²SCAN, half a hole": 1.48, "LAK, whole hole": 1.06}, {"member": "In:Ga:Zn = 5:1:6, cooled at 10 K/ps", "note": "Over 30 values, with a standard error of about 0.04. In 6, the form leaves a lasting rearrangement of the film. In 3, the form lies over another that a wider search found at its site. In 1, the form relaxes to another structure in HSE06.", "r²SCAN, whole hole": 0.94, "r²SCAN, half a hole": 1.44, "LAK, whole hole": 0.96}], "agreement": {"margin": 0.07, "all methods": {"on_each_member's_sign": {"agree": 2, "disagree": 0}, "on_each_pair's_order": {"agree": 0, "disagree": 0, "too_close_to_tell": 1}}, "r²SCAN, half a hole against r²SCAN, whole hole": {"on_each_member's_sign": {"agree": 2, "disagree": 0}, "on_each_pair's_order": {"agree": 0, "disagree": 0, "too_close_to_tell": 1}, "mean_difference": 0.475, "mean_absolute_difference_as_percent_of_the_mean_size": 48.2, "mean_absolute_difference_in_changes_between_members_as_percent_of_their_mean_size": 55.6}, "LAK, whole hole against r²SCAN, whole hole": {"on_each_member's_sign": {"agree": 2, "disagree": 0}, "on_each_pair's_order": {"agree": 1, "disagree": 0}, "mean_difference": 0.025, "mean_absolute_difference_as_percent_of_the_mean_size": 2.5, "mean_absolute_difference_in_changes_between_members_as_percent_of_their_mean_size": 11.1}}}, {"quantity": "the mean over a film of the edge of a hydroxyl's O at charge +1, in eV", "methods_and_checks": ["Plane-wave PAW DFT in VASP 6.6.1, with the potentials In_d, Ga_d_GW, Zn, O and H, at 450 eV, in a periodic amorphous cell of about 72 metal atoms, made self-consistent at the one k-point (¼, ¼, ¼). Each run begins with a rough one in PBEsol, which in a charged cell gives a BRMIX warning, as it starts from neutral atoms. Every run is a single point at a structure that r²SCAN relaxed in our DFT code, in a cell that a learned potential had quenched. A defect's structure is a minimum from a search about one site. It needn't be the lowest there, nor its charge the stable one. The cell has one defect for about 100 O, and a uniform background cancels any charge. Its O are matched to the perfect film's by the least movement, which also names any vacant site, and a distance from the defect is from the nearest of that site and its H. The O K edge is the absorption of X-rays by one O's 1s electron, in the dipole approximation, as the mean of three polarisations. The cell is made self-consistent, without spin, with a whole 1s electron or half of one taken from that O and from the cell, in the meta-GGA r²SCAN or LAK. With that density held, the empty levels are found at four special k-points. A line's energy is its level, plus the cost in total energy of the whole hole in the same functional, plus one constant for each method, which puts crystalline ZnO's highest peak at 537.6 eV, the median of seven published spectra, which span 1.1 eV. Lines are Gaussians, 1 eV wide at half height, and there are no vibrations or excitations of a second electron. Everything is for 528 to 548 eV. The edge is where the cross-section first reaches 0.25 Mb, the mean energy is weighted by it, and a peak is a maximum that stands out by 3% of the highest. An initial-state shift is the depth of r²SCAN's 1s level with no hole, less the mean in the perfect cell. For that, the levels of the half of the atoms that lie furthest from the defect are aligned with the perfect cell's. The O is the hydroxyl's, or at a vacancy the one within 4 Å whose level the vacancy changes most, up or down. It's compared with the O at the same site of the perfect film. A film's spectrum would be the mean over all its O. The initial-state shifts aren't corrected for the charged defect's periodic images or background. In, Ga and Zn count as bonded to O within 2.65, 2.35 and 2.5 Å, and to H within 2.45, 2.2 and 2.25, and H to O within 1.3. At three sites in r²SCAN with a whole hole, a 3×3×3 mesh in place of the four k-points changed the cross-section by 1% on average, and moved the edge and peaks by at most 0.1 eV, though a faint peak can come or go. No larger cell was tried, and no second code has repeated a spectrum. Six measured peaks of crystalline β-Ga₂O₃, In₂O₃ and Mg(OH)₂ were compared with our nearest ones. On the scale that we had fixed beforehand, from the highest peaks of ZnO and MgO, r²SCAN's with a whole hole were 1.0 eV off on average, or 30% of the peaks' spacing, which misses our bar of 15%. That matched different peaks of MgO, so after seeing the spectra we set the scale here on ZnO alone. On it the miss is 0.5 eV (15%) with a whole hole in either functional, which is no fresh test. Half a hole does as well on the oxides, but gives no separate first peak in the hydroxide. The heights weren't checked, and we found no measured spectrum of a film like these or of a defect. Sites with no such form, which can be most of them, give no value. Two sites that lead to one form count once, and a quantity is over those that have it in all its methods. The methods share their atoms, so they can agree on a difference that is only the sample's scatter."], "members": [{"member": "In:Ga:Zn = 5:1:3, cooled at 10 K/ps", "note": "Over 25 values, with a standard error of about 0.09. In 2, the form lies over another that a wider search found at its site. In 6, the form leaves a lasting rearrangement of the film. In 2, the form relaxes to another structure in HSE06.", "r²SCAN, whole hole": 533.28, "r²SCAN, half a hole": 533.29, "LAK, whole hole": 533.34}, {"member": "In:Ga:Zn = 5:1:6, cooled at 10 K/ps", "note": "Over 30 values, with a standard error of about 0.08. In 6, the form leaves a lasting rearrangement of the film. In 3, the form lies over another that a wider search found at its site. In 1, the form relaxes to another structure in HSE06.", "r²SCAN, whole hole": 533.25, "r²SCAN, half a hole": 533.3, "LAK, whole hole": 533.28}], "agreement": {"margin": 0.13, "all methods": {"on_each_member's_sign": {"agree": 2, "disagree": 0}, "on_each_pair's_order": {"agree": 0, "disagree": 0, "too_close_to_tell": 1}}, "r²SCAN, half a hole against r²SCAN, whole hole": {"on_each_member's_sign": {"agree": 2, "disagree": 0}, "on_each_pair's_order": {"agree": 0, "disagree": 0, "too_close_to_tell": 1}, "mean_difference": 0.03, "mean_absolute_difference_as_percent_of_the_mean_size": 0.0, "mean_absolute_difference_in_changes_between_members_as_percent_of_their_mean_size": null}, "LAK, whole hole against r²SCAN, whole hole": {"on_each_member's_sign": {"agree": 2, "disagree": 0}, "on_each_pair's_order": {"agree": 0, "disagree": 0, "too_close_to_tell": 1}, "mean_difference": 0.045, "mean_absolute_difference_as_percent_of_the_mean_size": 0.0, "mean_absolute_difference_in_changes_between_members_as_percent_of_their_mean_size": null}}}, {"quantity": "the mean over a film of the mean energy of a hydroxyl's O at charge +1, in eV", "methods_and_checks": ["Plane-wave PAW DFT in VASP 6.6.1, with the potentials In_d, Ga_d_GW, Zn, O and H, at 450 eV, in a periodic amorphous cell of about 72 metal atoms, made self-consistent at the one k-point (¼, ¼, ¼). Each run begins with a rough one in PBEsol, which in a charged cell gives a BRMIX warning, as it starts from neutral atoms. Every run is a single point at a structure that r²SCAN relaxed in our DFT code, in a cell that a learned potential had quenched. A defect's structure is a minimum from a search about one site. It needn't be the lowest there, nor its charge the stable one. The cell has one defect for about 100 O, and a uniform background cancels any charge. Its O are matched to the perfect film's by the least movement, which also names any vacant site, and a distance from the defect is from the nearest of that site and its H. The O K edge is the absorption of X-rays by one O's 1s electron, in the dipole approximation, as the mean of three polarisations. The cell is made self-consistent, without spin, with a whole 1s electron or half of one taken from that O and from the cell, in the meta-GGA r²SCAN or LAK. With that density held, the empty levels are found at four special k-points. A line's energy is its level, plus the cost in total energy of the whole hole in the same functional, plus one constant for each method, which puts crystalline ZnO's highest peak at 537.6 eV, the median of seven published spectra, which span 1.1 eV. Lines are Gaussians, 1 eV wide at half height, and there are no vibrations or excitations of a second electron. Everything is for 528 to 548 eV. The edge is where the cross-section first reaches 0.25 Mb, the mean energy is weighted by it, and a peak is a maximum that stands out by 3% of the highest. An initial-state shift is the depth of r²SCAN's 1s level with no hole, less the mean in the perfect cell. For that, the levels of the half of the atoms that lie furthest from the defect are aligned with the perfect cell's. The O is the hydroxyl's, or at a vacancy the one within 4 Å whose level the vacancy changes most, up or down. It's compared with the O at the same site of the perfect film. A film's spectrum would be the mean over all its O. The initial-state shifts aren't corrected for the charged defect's periodic images or background. In, Ga and Zn count as bonded to O within 2.65, 2.35 and 2.5 Å, and to H within 2.45, 2.2 and 2.25, and H to O within 1.3. At three sites in r²SCAN with a whole hole, a 3×3×3 mesh in place of the four k-points changed the cross-section by 1% on average, and moved the edge and peaks by at most 0.1 eV, though a faint peak can come or go. No larger cell was tried, and no second code has repeated a spectrum. Six measured peaks of crystalline β-Ga₂O₃, In₂O₃ and Mg(OH)₂ were compared with our nearest ones. On the scale that we had fixed beforehand, from the highest peaks of ZnO and MgO, r²SCAN's with a whole hole were 1.0 eV off on average, or 30% of the peaks' spacing, which misses our bar of 15%. That matched different peaks of MgO, so after seeing the spectra we set the scale here on ZnO alone. On it the miss is 0.5 eV (15%) with a whole hole in either functional, which is no fresh test. Half a hole does as well on the oxides, but gives no separate first peak in the hydroxide. The heights weren't checked, and we found no measured spectrum of a film like these or of a defect. Sites with no such form, which can be most of them, give no value. Two sites that lead to one form count once, and a quantity is over those that have it in all its methods. The methods share their atoms, so they can agree on a difference that is only the sample's scatter."], "members": [{"member": "In:Ga:Zn = 5:1:3, cooled at 10 K/ps", "note": "Over 25 values, with a standard error of about 0.05. In 2, the form lies over another that a wider search found at its site. In 6, the form leaves a lasting rearrangement of the film. In 2, the form relaxes to another structure in HSE06.", "r²SCAN, whole hole": 539.34, "r²SCAN, half a hole": 539.95, "LAK, whole hole": 539.34}, {"member": "In:Ga:Zn = 5:1:6, cooled at 10 K/ps", "note": "Over 30 values, with a standard error of about 0.05. In 6, the form leaves a lasting rearrangement of the film. In 3, the form lies over another that a wider search found at its site. In 1, the form relaxes to another structure in HSE06.", "r²SCAN, whole hole": 539.24, "r²SCAN, half a hole": 539.87, "LAK, whole hole": 539.23}], "agreement": {"margin": 0.07, "all methods": {"on_each_member's_sign": {"agree": 2, "disagree": 0}, "on_each_pair's_order": {"agree": 1, "disagree": 0}}, "r²SCAN, half a hole against r²SCAN, whole hole": {"on_each_member's_sign": {"agree": 2, "disagree": 0}, "on_each_pair's_order": {"agree": 1, "disagree": 0}, "mean_difference": 0.62, "mean_absolute_difference_as_percent_of_the_mean_size": 0.1, "mean_absolute_difference_in_changes_between_members_as_percent_of_their_mean_size": 20.0}, "LAK, whole hole against r²SCAN, whole hole": {"on_each_member's_sign": {"agree": 2, "disagree": 0}, "on_each_pair's_order": {"agree": 1, "disagree": 0}, "mean_difference": -0.005, "mean_absolute_difference_as_percent_of_the_mean_size": 0.0, "mean_absolute_difference_in_changes_between_members_as_percent_of_their_mean_size": 10.0}}}]}